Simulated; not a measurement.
{"formula": "Y4Sc2C3S3", "space_group": "C2/c", "property": "spin–orbit splittings at the band edges", "method": {"name": "r²SCAN with spin–orbit coupling", "program": "dft", "known_error": "In our tests on 11 semiconductors with no atom heavier than tellurium, r²SCAN's split-off energies were typically 5% under the measured ones (in Carrier and Wei, arXiv:cond-mat/0403409), while its gaps are usually too narrow, and its spin splittings have had only one test against measurement (Sakano et al., arXiv:1205.3005)."}, "notes": ["The bands, and so the gap, were made self-consistent with spin–orbit coupling, with no atom moved.", "The crystal has an inversion, which with time reversal keeps every level twofold, so no band's spins are split.", "Coordinates of k are in the reciprocal axes of the conventional cell."], "caution": "The crystal's structure or ground state is in some doubt; see the notes after the results.", "structure": {"cell": {"a": 10.874, "b": 6.277, "c": 13.126, "beta": 105.95}, "sites": [["Y", "8f", 0.1188, 0.0842, 0.1061], ["Y", "8f", 0.215, 0.0822, 0.3939], ["Sc", "8f", 0.0496, 0.4181, 0.9029], ["C", "4c", 0.25, 0.25, 0], ["C", "8f", 0.079, 0.2631, 0.5], ["S", "4e", 0, 0.9007, 0.25], ["S", "8f", 0.159, 0.4242, 0.2503]], "relaxed_in": "r²SCAN", "starting_structure": "a calculated one from the Open Quantum Materials Database"}, "values": {"r²SCAN_gap_without_the_coupling_eV": 0.28, "r²SCAN_gap_with_the_coupling_eV": 0.26, "valence_top_at": "Γ", "conduction_bottom_at": "zone-boundary point k = (1, 0, 0)", "valence_spin_splitting_meV": 0, "valence_spin_splitting_coefficient_α_eV_Å": 0, "conduction_spin_splitting_meV": 0, "conduction_spin_splitting_coefficient_α_eV_Å": 0}, "ground_state": {"method": "r²SCAN", "program": "dft", "energy_above_hull_meV_per_atom": 51, "magnetic_order": "none"}, "notes_on_the_results": {"notes": ["Without the coupling, neither edge is a threefold level that lies clear of the other bands, so no split-off energy is given.", "The remaining notes are on the crystal's structure and ground state.", "In r²SCAN, a gap as narrow as this crystal's is often half the real one, or less."]}, "run_times": {"this_property": ["r²SCAN+SOC single point with band energies (24 atoms, 48 k-points, with a search for the band edges over many further k-points): 49 s on 16 vCPUs (AMD EPYC)."]}}